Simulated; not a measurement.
{"fragment": "AlF2", "formula": "AlF2", "face": "Mo(321)", "about": "Part of a network of reactions for the thermal atomic layer deposition of Mo on itself. The slab was cut from the crystal at rev-vdW-DF2's lattice (a = 3.149 Å), and is 8.2 Å thick, with its lowest 45% of atoms held. It has narrow (110) terraces, between close-packed steps. In rev-vdW-DF2's tests of this slab with Cl, CO and an adatom, a finer k-mesh than the energies' moved an energy of adsorption by up to 0.02 eV (0.9%), a wider cell (where the site was the same) by 0.010 eV (0.5%), and more held layers by 0.007 eV (0.4%), where the percentages are of those energies' mean size.", "method": "Plane-wave PAW DFT. rev-vdW-DF2 made the structures and vibrations, from starts that learned potentials proposed, and r²SCAN+rVV10, optB88-vdW and RPBE are single points on those structures. optB88-vdW is close kin to rev-vdW-DF2, so their agreement shows little, and RPBE has no dispersion, so it binds large fragments too weakly. A star marks what is adsorbed. Each fragment is alone in its cell on a clean face, where a film that grows is crowded and rough. Energies are electronic, with no zero-point energy unless they say so. The slab is Mo66, with its lowest 30 atoms held, in a cell of 1.11 nm² by 25 Å, with a dipole correction. Its k-mesh is 2×2 shifted for structures and 3×3 for energies, which are extrapolated from a Gaussian smearing of 0.2 eV. Each energy had a search for lower electronic states. rev-vdW-DF2's also tested for a magnet, and the other methods have spin only where it found one. Free molecules and solids were relaxed in rev-vdW-DF2 too, in cells and meshes of their own, and each method has one cutoff for them and the slab. Atoms count as bonded within 1.22 times the sum of their covalent radii plus 0.1 Å, and hollows of different stacking aren't told apart. Wavenumbers are with the slab held still, so by the reduced mass the stretch of a bond to one of its atoms is too low, by up to about half where that atom is much the lighter.", "search": "The learned potential PET-MAD relaxed 112 starts, which were made by docking it at random sites. It then tried 64 changes to the lowest. Another learned potential relaxed 144 more starts. DFT relaxed 5 of the proposed structures.", "known_errors": ["Against 9 binding energies of H, O and small molecules on Ru, Rh and Ir, derived from measurements, the mean absolute error was 0.33 eV (29% of the mean size) in rev-vdW-DF2, 0.49 (43%) in r²SCAN+rVV10, 0.33 (29%) in optB88-vdW and 0.29 (25%) in RPBE. In rev-vdW-DF2, all of them were too strong. RPBE's error is mostly that of NH₃ and two alkanes, which it binds too weakly or not at all. In rev-vdW-DF2, 7 differences between them of over 0.2 eV (0.61 on average) were 25% off, and 100% had the right sign. So rev-vdW-DF2 missed our pass mark (0.2 eV and 25%, with differences under 50% off and 85% right in sign). Trends between faces are barely tested. No measured case had a halogen, a precursor or a large ligand, or was on Mo or a compound.", "In all 26 whole reactions that were checked against tabulated enthalpies (of metal halides, carbonyls and RuO₄), all four methods put the way from the gaseous precursor to the film too far uphill, by a mean 1.6 to 1.9 eV a molecule (47% to 57% of the mean size). Their spread doesn't show this error, and how it's shared among the steps is unknown.", "A random 75 early fragments were searched again, about three times as hard and from another seed. In rev-vdW-DF2 that found a state over 0.1 eV lower (3% of a mean formation energy) in 6 of them, by at most 0.8 eV. The larger ones among them had had about 50 to 65 starts on PET-MAD, where later ones have 112."], "first_starts_that_became_something_else_on_PET-MAD": {"AlF* + F*": 1}, "formation_energy_eV": {"reaction": "Al(solid) + 2 HF(g) → AlF2* + H2(g)", "rev-vdW-DF2": -4.62, "r²SCAN+rVV10": -4.92, "optB88-vdW": -4.85, "RPBE": -4.02, "range": "0.90 eV, 20% of their mean size (0.30 eV without RPBE)", "signs": "agree"}, "in_rev-vdW-DF2": {"bonded": "Al to 6 Mo; F to 1 Mo", "bonds_to_the_slab_Å": {"Al1–Mo(s)": [2.69, 2.81, 2.95, 3.06, 3.23, 3.25], "F2–Mo(s)": [2.17]}, "own_bonds_Å": {"Al1–F2": 1.81, "Al1–F3": 1.68}, "bader_charge_e": -0.13, "bader_charges_e": {"Al1": 1.61, "F2": -0.85, "F3": -0.89}, "work_function_eV": {"clean": 4.45, "with_it": 4.97}, "d_band_centre_of_the_bonded_atoms_when_clean_eV": -0.2, "largest_move_of_a_slab_atom_Å": 0.12, "wavenumbers_cm-1": "56 81 100 124 141 220 344 510 749", "poses_and_their_eV_above_it_on_the_structures_mesh": [["Al to 6 Mo; F to 1 Mo", 0.0], ["Al to 5 Mo; F to 1 Mo (×2)", 0.05], ["Al to 6 Mo; F to 2 Mo", 0.07], ["Al to 5 Mo; F to 1 Mo", 0.17]], "structure_Å": "Al1 0.00 0.00 1.07; F2 -0.36 -1.57 1.90; F3 -0.10 1.08 2.36; Mo(s) -0.94 0.07 -1.46; Mo(s) 1.08 -1.81 -1.41; Mo(s) 0.04 2.49 -0.71; Mo(s) 2.05 0.61 -0.74; Mo(s) -0.88 -2.64 0.09; Mo(s) -2.96 -0.70 -0.02"}, "run_times": ["a search for a fragment's poses with the learned potential PET-MAD (69 atoms): 288 s on 16 vCPUs (Intel Xeon).", "relaxations with a learned potential, and not DFT (69 atoms): 28 s on one shared H100.", "rev-vdW-DF2 relaxation of a slab, 6 runs (66 to 69 atoms): 29 to 276 s each on 16 vCPUs (AMD EPYC, Intel Xeon).", "rev-vdW-DF2 single point on a slab, with a search for lower electronic states, 4 runs (66 to 69 atoms): 16 to 621 s each on 16 vCPUs (AMD EPYC, Intel Xeon).", "r²SCAN+rVV10 single point on a slab, with a search for lower electronic states, 2 runs (66 to 69 atoms): 117 to 165 s each on 16 vCPUs (AMD EPYC).", "optB88-vdW single point on a slab, with a search for lower electronic states, 2 runs (66 to 69 atoms): 36 to 102 s each on 16 vCPUs (AMD EPYC, Intel Xeon).", "RPBE single point on a slab, with a search for lower electronic states, 2 runs (66 to 69 atoms): 34 to 177 s each on 16 vCPUs (AMD EPYC, Intel Xeon).", "rev-vdW-DF2 force constants of an adsorbate by finite differences in the DFT code (69 atoms): 463 s on 16 vCPUs (Intel Xeon)."]}